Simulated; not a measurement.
{"material": "amorphous SiO₂/largely crystalline HfO₂ with an oxide layer of 50% Dy and 50% Nd", "family": "dipole layers between amorphous silica and largely crystalline hafnia", "design": {"dopant": "Dy", "codopant": "Nd", "share": 50}, "added_cations_1e14_per_cm2": {"Dy": 3.63, "Nd": 3.63}, "method": "Learned potentials made this structure. NEP89 quenched the two films, and PET-MAD relaxed them, and then, with every mass set to 25 u, melted the middle of the stack at 5000 K, held it at 3200 K for 4.5 ps, cooled it to 1400 K in 9 ps and then to 100 K, and relaxed it. r²SCAN in our DFT code at 500 eV (PAW, Γ point, dipole correction) then relaxed it for up to 12 steps, towards 0.12 eV/Å. Atoms tagged 0 stayed where the potentials put them, and those tagged 2 moved as one body. The undoped stacks' and crystalline oxides' values were calculated beforehand in our DFT code, with the same PAW files. A threshold shift is the vacuum step of a blank, which is the same stack with a layer of HfO₂, less this stack's. The learned potential is poor for open 4f shells, so it melted Y in place of Dy, and only the DFT relaxation tells the two apart. There Dy is trivalent, with its 4f electrons held in the core, so their levels are left out of the gap. The learned potential is poor for open 4f shells, so it melted La in place of Nd, and only the DFT relaxation tells the two apart. There Nd is trivalent, with its 4f electrons held in the core, so their levels are left out of the gap.", "check_against_measurements": "This method missed its check: for six elements, differences between mean shifts were 0.32 V off, where 0.25 was allowed and predicting no change gives 0.44. That supports a large change's direction, and not its size. The other quantities are unchecked. Measured with Dy alone, in other stacks: about −0.25 V from a 1 nm cap, of which an unknown share reached the interface (Van Elshocht et al., Journal of Vacuum Science and Technology B 27, 209, 2009). No measured shift was compared for Nd.", "limits": "There is no silicon channel, gate metal or fixed charge, and the layer was put at the interface by hand. The potentials have no explicit long-range electrostatics. PET-MAD's energies favour large dipoles more than r²SCAN's do, so it probably exaggerates differences between layers. The slab's free faces can set its gap. The melt's height is fixed by an assumed volume for each oxide, which the added thickness mostly repeats.", "note": "This is one small glass. Its step scatters from glass to glass by 0.6 to 1.2 V, depending on the layer, so only the mean of many is a prediction. A state's shares are as our DFT code divides it among the atoms, and another division would give other shares.", "caution": "Some of these results are doubtful; see the notes after them.", "zero_of_the_shifts": "The blank only adds HfO₂ to HfO₂, which should shift nothing, yet its vacuum step lies 0.26 ± 0.05 V from that of the stack with no layer, for an unknown cause. So the zero of these shifts is unsure by about that much, and those from the blank were mostly more negative than the measured ones.", "threshold_shift_of_all_cells_V": {"mean": -0.592, "standard_error": 0.069, "cells": 128, "mean_from_the_stack_with_no_layer": -0.327}, "r2SCAN": {"vacuum_step_hafnia_less_silica_eV": 1.753, "slab_gap_eV": 2.353, "highest_filled_state_shares": {"O": 0.95, "Si": 0.0, "Hf": 0.05, "Nd": 0.0, "Dy": 0.0}, "lowest_empty_state_shares": {"O": 0.67, "Si": 0.32, "Hf": 0.0, "Nd": 0.0, "Dy": 0.01}, "threshold_shift_V": -3.246, "largest_force_left_eV_per_angstrom": 1.569, "dopants": {"Dy": {"effective_coordination_number": 5.33, "oxygen_bond_angstrom": 2.27, "share_of_its_oxygens_on_Si": 0.59, "share_of_its_oxygens_on_Hf": 0.55}, "Nd": {"effective_coordination_number": 5.07, "oxygen_bond_angstrom": 2.398, "share_of_its_oxygens_on_Si": 0.35, "share_of_its_oxygens_on_Hf": 0.75}}, "Si_O_Si_bridges": 41, "oxygens_on_one_Si": 14, "O_O_bonds": 0}, "HSE06_on_that_structure": {"vacuum_step_hafnia_less_silica_eV": 1.765, "slab_gap_eV": 3.289}, "structure_from_the_learned_potentials": {"cell_angstrom": [10.5, 10.5, 29.0], "elements": "O Si Si O O Si Si O O Si O O Si O O O O O Si O O O O O O O O O Si O O Si O O O Si Si O O O Si O O O Si O O Si O O Si Si Si O Si O O O O Si O O Si Si Si O Si Si O O O O Hf Hf O Hf Hf O O O Hf Hf O O O O O O O O O O Hf O O O Hf Hf Hf O O O O O O Hf O Hf O O O O O O O O O Hf Hf Hf O O O Hf O O O Hf O O Hf Hf Hf O O Hf O O Hf O O Hf O Hf Nd Dy O O Nd O O O O Dy O Nd O O O O O Dy Nd Dy", "tags": "10001011111010010011000010101010111011110000100001011100011010100010011012111211221212221212222112122111222112121122222121111112121121222211112211111111111111111111", "positions_angstrom": [[10.227, 10.473, 9.877], [2.773, 7.508, 5.904], [5.548, 6.995, 6.708], [3.584, 1.217, 7.649], [2.379, 1.097, 9.983], [3.217, 6.475, 8.415], [0.025, 4.49, 10.159], [3.889, 8.848, 11.682], [3.962, 9.594, 9.171], [5.879, 9.839, 13.535], [8.227, 2.558, 8.974], [2.497, 7.604, 7.504], [2.822, 4.959, 14.586], [8.548, 8.969, 5.746], [0.393, 4.509, 6.483], [9.395, 7.484, 11.397], [6.854, 7.806, 7.22], [10.115, 5.268, 8.846], [3.708, 0.693, 9.162], [4.241, 4.63, 10.135], [9.142, 8.653, 8.317], [6.147, 5.694, 5.947], [2.276, 0.732, 5.517], [8.913, 0.657, 7.283], [1.163, 3.394, 9.927], [10.33, 0.14, 5.139], [1.51, 7.374, 12.302], [8.212, 4.478, 7.19], [10.498, 0.14, 11.532], [4.796, 1.503, 5.367], [9.209, 3.983, 10.947], [2.027, 4.667, 6.437], [3.291, 7.051, 9.935], [9.137, 10.2, 12.249], [2.74, 2.881, 12.019], [0.05, 9.358, 8.737], [5.47, 4.666, 9.223], [4.428, 9.41, 14.131], [5.911, 0.248, 12.096], [1.477, 4.614, 13.72], [6.69, 4.342, 6.647], [7.545, 0.778, 5.023], [4.416, 7.71, 5.752], [2.776, 3.269, 6.027], [6.216, 1.134, 10.816], [5.593, 3.934, 7.79], [2.401, 5.958, 5.469], [9.656, 5.201, 7.298], [9.346, 6.672, 6.687], [6.963, 2.512, 11.248], [8.824, 0.057, 5.751], [1.758, 2.247, 10.94], [0.438, 7.33, 11.064], [0.774, 8.174, 9.676], [1.202, 10.078, 5.844], [2.55, 5.073, 7.925], [4.798, 6.534, 8.069], [0.794, 5.694, 10.892], [6.939, 4.75, 9.862], [6.364, 1.635, 5.78], [4.94, 1.481, 9.907], [6.475, 1.238, 7.362], [7.855, 3.448, 10.283], [3.366, 1.736, 6.134], [7.773, 1.135, 8.346], [0.888, 9.844, 7.435], [4.334, 8.389, 10.239], [8.456, 7.984, 7.012], [6.737, 3.186, 5.535], [0.791, 2.818, 16.04], [7.266, 0.319, 9.729], [1.851, 8.677, 5.251], [4.759, 3.844, 19.721], [4.614, 2.282, 23.551], [3.681, 5.966, 13.653], [0.938, 3.791, 19.774], [8.473, 7.389, 17.534], [2.863, 1.134, 23.975], [7.838, 6.638, 19.329], [9.901, 10.242, 20.367], [2.861, 10.2, 22.448], [6.366, 10.198, 22.446], [8.449, 2.738, 16.046], [4.613, 3.535, 21.969], [1.496, 10.138, 18.062], [6.366, 8.826, 23.916], [9.864, 8.824, 23.927], [8.124, 8.787, 21.965], [1.262, 4.811, 18.056], [2.861, 6.386, 23.977], [2.8, 7.961, 16.623], [4.614, 0.811, 22.16], [9.861, 4.945, 22.452], [8.113, 6.063, 22.157], [6.364, 1.133, 23.974], [3.494, 3.524, 15.023], [8.146, 4.637, 19.269], [4.613, 7.533, 23.548], [2.58, 3.392, 17.081], [1.105, 8.787, 21.965], [8.116, 3.537, 21.968], [8.05, 0.856, 18.008], [1.588, 7.374, 19.114], [9.793, 2.966, 18.749], [1.112, 0.814, 22.159], [2.86, 4.946, 22.454], [4.612, 6.06, 22.162], [2.613, 8.8, 13.172], [6.241, 5.077, 20.374], [6.365, 3.575, 23.922], [2.888, 4.672, 20.293], [8.115, 0.814, 22.156], [10.152, 7.512, 15.99], [7.336, 7.806, 15.895], [1.112, 3.536, 21.972], [2.859, 8.826, 23.916], [6.363, 6.385, 23.975], [8.115, 2.281, 23.55], [6.363, 4.947, 22.451], [8.141, 9.97, 19.372], [4.614, 8.785, 21.965], [2.757, 10.092, 20.259], [7.005, 8.674, 18.245], [3.317, 0.632, 18.558], [2.05, 2.349, 18.788], [4.692, 1.96, 19.176], [9.881, 4.928, 20.368], [8.115, 7.533, 23.547], [4.853, 10.32, 17.573], [9.859, 3.573, 23.926], [0.994, 8.99, 16.504], [1.013, 9.114, 19.799], [1.11, 7.534, 23.549], [9.721, 8.742, 18.367], [9.86, 6.381, 23.977], [9.864, 10.195, 22.45], [9.863, 1.13, 23.977], [1.111, 6.062, 22.161], [2.829, 6.412, 17.954], [4.637, 7.19, 18.406], [6.654, 3.508, 18.483], [9.675, 1.766, 17.094], [2.863, 3.576, 23.927], [1.112, 2.28, 23.554], [2.055, 1.671, 14.419], [5.956, 7.647, 20.04], [10.089, 0.025, 16.01], [1.755, 9.703, 14.765], [8.66, 9.229, 14.593], [6.45, 9.894, 20.378], [3.155, 1.521, 16.555], [0.403, 1.721, 11.714], [6.663, 0.062, 14.755], [2.794, 5.202, 11.825], [1.348, 9.982, 12.15], [6.216, 1.895, 17.004], [6.855, 8.624, 13.038], [5.874, 8.002, 10.152], [8.781, 5.36, 17.42], [4.027, 4.516, 17.908], [2.29, 5.468, 16.034], [7.701, 8.754, 11.061], [10.293, 4.968, 15.834], [5.243, 8.513, 16.647]]}, "structure_after_r2SCAN": {"cell_angstrom": [10.5, 10.5, 29.0], "elements": "O Si Si O O Si Si O O Si O O Si O O O O O Si O O O O O O O O O Si O O Si O O O Si Si O O O Si O O O Si O O Si O O Si Si Si O Si O O O O Si O O Si Si Si O Si Si O O O O Hf Hf O Hf Hf O O O Hf Hf O O O O O O O O O O Hf O O O Hf Hf Hf O O O O O O Hf O Hf O O O O O O O O O Hf Hf Hf O O O Hf O O O Hf O O Hf Hf Hf O O Hf O O Hf O O Hf O Hf Nd Dy O O Nd O O O O Dy O Nd O O O O O Dy Nd Dy", "tags": "10001011111010010011000010101010111011110000100001011100011010100010011012111211221212221212222112122111222112121122222121111112121121222211112211111111111111111111", "positions_angstrom": [[10.197, 10.554, 9.78], [2.773, 7.508, 5.904], [5.548, 6.995, 6.708], [3.584, 1.217, 7.649], [2.438, 1.171, 10.01], [3.217, 6.475, 8.415], [0.031, 4.599, 10.222], [3.689, 9.122, 11.633], [3.981, 9.63, 9.133], [6.065, 9.903, 13.501], [8.236, 2.555, 8.976], [2.497, 7.604, 7.504], [3.014, 5.479, 14.51], [8.548, 8.969, 5.746], [0.393, 4.509, 6.483], [9.515, 7.696, 11.506], [6.854, 7.806, 7.22], [10.115, 5.268, 8.846], [3.739, 0.725, 9.175], [4.196, 4.664, 10.101], [9.142, 8.653, 8.317], [6.147, 5.694, 5.947], [2.276, 0.732, 5.517], [8.913, 0.657, 7.283], [1.131, 3.44, 10.061], [10.33, 0.14, 5.139], [1.781, 7.282, 12.293], [8.212, 4.478, 7.19], [10.371, 0.111, 11.463], [4.796, 1.503, 5.367], [9.206, 4.031, 10.973], [2.027, 4.667, 6.437], [3.277, 7.097, 9.925], [8.865, 10.516, 12.049], [2.78, 2.981, 12.058], [0.05, 9.358, 8.737], [5.459, 4.599, 9.251], [4.664, 9.419, 14.125], [5.92, 0.194, 12.012], [1.733, 4.916, 13.657], [6.69, 4.342, 6.647], [7.545, 0.778, 5.023], [4.416, 7.71, 5.752], [2.776, 3.269, 6.027], [6.264, 1.118, 10.787], [5.593, 3.934, 7.79], [2.401, 5.958, 5.469], [9.656, 5.201, 7.298], [9.346, 6.672, 6.687], [7.006, 2.484, 11.251], [8.824, 0.057, 5.751], [1.81, 2.283, 11.009], [0.57, 7.599, 11.195], [0.821, 8.225, 9.637], [1.202, 10.078, 5.844], [2.55, 5.073, 7.925], [4.798, 6.534, 8.069], [0.757, 5.839, 10.891], [6.924, 4.712, 9.877], [6.364, 1.635, 5.78], [4.994, 1.521, 9.876], [6.475, 1.238, 7.362], [7.886, 3.438, 10.303], [3.366, 1.736, 6.134], [7.773, 1.135, 8.346], [0.888, 9.844, 7.435], [4.246, 8.474, 10.291], [8.456, 7.984, 7.012], [6.737, 3.186, 5.535], [1.129, 3.322, 15.978], [7.258, 0.293, 9.677], [1.851, 8.677, 5.251], [5.021, 4.548, 19.549], [4.884, 3.061, 23.349], [3.724, 6.605, 13.58], [1.234, 4.376, 19.627], [8.756, 8.029, 17.411], [3.133, 1.913, 23.773], [8.124, 7.492, 19.3], [10.183, 10.932, 20.157], [3.131, 10.978, 22.246], [6.637, 10.977, 22.244], [8.91, 3.467, 15.998], [4.884, 4.314, 21.767], [1.802, 10.841, 17.81], [6.636, 9.604, 23.714], [10.134, 9.603, 23.725], [8.395, 9.566, 21.762], [1.523, 5.402, 17.927], [3.132, 7.165, 23.774], [2.964, 8.502, 16.31], [4.884, 1.589, 21.958], [10.132, 5.723, 22.25], [8.384, 6.842, 21.954], [6.635, 1.912, 23.772], [3.844, 4.147, 14.902], [8.321, 5.492, 19.329], [4.884, 8.312, 23.346], [2.91, 4.019, 16.937], [1.376, 9.566, 21.762], [8.386, 4.316, 21.765], [8.351, 1.442, 17.871], [1.811, 8.11, 18.847], [10.389, 3.281, 18.613], [1.383, 1.593, 21.957], [3.13, 5.725, 22.252], [4.882, 6.839, 21.959], [2.838, 8.708, 13.355], [6.406, 5.934, 20.185], [6.635, 4.354, 23.72], [3.186, 5.46, 20.086], [8.386, 1.592, 21.954], [10.381, 8.099, 15.774], [7.612, 8.295, 15.782], [1.383, 4.314, 21.77], [3.13, 9.605, 23.714], [6.634, 7.164, 23.773], [8.386, 3.059, 23.348], [6.634, 5.726, 22.249], [8.4, 10.55, 19.258], [4.885, 9.564, 21.762], [3.041, 10.792, 20.055], [7.256, 9.33, 18.058], [3.664, 1.295, 18.384], [2.58, 3.062, 18.712], [5.088, 2.634, 18.947], [10.169, 5.552, 20.153], [8.385, 8.312, 23.345], [5.191, 10.996, 17.381], [10.13, 4.351, 23.724], [1.203, 9.58, 16.343], [1.298, 9.846, 19.6], [1.38, 8.312, 23.347], [10.048, 9.447, 18.088], [10.131, 7.16, 23.775], [10.134, 10.974, 22.248], [10.134, 1.908, 23.775], [1.381, 6.84, 21.959], [3.052, 7.042, 17.788], [4.799, 7.942, 18.247], [6.985, 4.238, 18.488], [10.018, 2.253, 16.969], [3.134, 4.354, 23.725], [1.383, 3.059, 23.352], [2.318, 2.138, 14.424], [6.092, 8.393, 19.9], [10.368, 0.599, 15.68], [2.003, 10.191, 14.443], [8.896, 9.602, 14.424], [6.674, 10.633, 20.168], [3.504, 2.144, 16.396], [0.585, 1.567, 11.817], [6.831, 0.278, 14.609], [2.774, 5.424, 11.8], [0.803, 9.413, 12.036], [6.54, 2.55, 17.084], [7.035, 8.678, 13.057], [5.769, 8.03, 10.28], [9.045, 6.024, 17.467], [4.336, 5.22, 17.722], [2.435, 6.007, 15.906], [7.692, 8.743, 11.076], [10.455, 5.361, 15.894], [5.577, 9.144, 16.498]]}, "notes_on_the_results": {"known_limit": "Where our DFT code holds a lanthanide's 4f shell in the core, it uses pslibrary's PAW files with an added f projector. That projector was set by agreement with VASP, so a repeat in VASP isn't wholly independent. "}, "run_times": ["melt and quench of 2 cells with the learned potential PET-MAD, 64 runs (164 atoms): 3,372 to 6,911 s each on 4 vCPUs (AMD EPYC).", "r²SCAN relaxation in our DFT code, 128 runs (164 atoms): 130 to 1,704 s each on 16 vCPUs (AMD EPYC, Intel Xeon).", "HSE06 single point in our DFT code, 4 runs (164 atoms): 450 to 790 s each on 16 vCPUs (AMD EPYC)."]}